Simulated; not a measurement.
{"formula": "MnCoRhZn", "space_group": "F-43m", "property": "orbital make-up of the electronic states", "method": {"name": "r²SCAN, with Löwdin's projections of the states", "program": "our DFT code", "known_error": "In our tests on 61 crystals, our DFT code and VASP agreed within 0.05 eV on a centre and 1 point on a share nine times in ten, but another choice of orbitals often changes a share by 10 to 60% of itself, and typically moves a centre by 0.1 eV, or by 0.3 for an early metal's d and 0.7 for a metal's p."}, "notes": ["Our DFT code projects the states on free atoms' orbitals, made orthogonal by Löwdin's method, and our own script averages over energy, so counts and shares are approximate.", "A shell's centre is the mean energy of the middle 80% of its filled states, over all its element's atoms, and its marks are the means around their 10% and 90% points. Its count includes its share of the bonds, so a formally empty shell has one too.", "In our tests against measurement (in arXiv:1505.05245 and arXiv:2007.11150), r²SCAN put the d states of Zn and Cd 1.6 to 3.2 eV too high.", "Energies are from the Fermi level, and states are counted down to −12 eV, or −17 for Zn 3d. A shell may have gaps between its marks, so its centre is a mean and needn't be a level. Weight in a distant band can pull a mark far out, and the centre too.", "Densities of states are of both spins, and are converged to about 5%, except beside narrow peaks and in dips. Those at the Fermi level are averaged over about 0.1 eV, so beside a steep edge they take in its tail.", "The rest of the states lies in shells that aren't named, such as most elements' outer s, or in no orbital, as between the atoms. Most metals' empty p shells aren't projected on, so their neighbours' counts and shares take in part of that weight.", "The remaining notes are on the crystal's structure and ground state.", "r²SCAN puts the magnetic metals Cr, Fe and Co too low in energy beside many of their compounds, so one that has been made can seem unstable, most of all where that element is among its competing phases.", "r²SCAN can give a metal moments that are too large, or that the real one lacks, and can choose the wrong order."], "caution": "The crystal's structure or ground state is in some doubt; see the notes after the results.", "values": {"filled_shells": {"Mn 3d": {"electrons_per_atom": 5.6, "centre_eV": -2.6, "lower_mark_eV": -4.4, "upper_mark_eV": -0.8}, "Co 3d": {"electrons_per_atom": 7.9, "centre_eV": -1.85, "lower_mark_eV": -3.8, "upper_mark_eV": -0.6}, "Rh 4d": {"electrons_per_atom": 8.6, "centre_eV": -2.59, "lower_mark_eV": -4.8, "upper_mark_eV": -0.9}, "Zn 3d": {"electrons_per_atom": 10.0, "centre_eV": -6.98, "lower_mark_eV": -7.2, "upper_mark_eV": -6.3}}, "states_at_the_fermi_level_per_eV_per_atom": 0.37, "mean_states_per_eV_per_atom_in_ranges_from_the_fermi_level": {"−1.5 to 0 eV": 1.21, "−0.3 to 0 eV": 0.64, "0 to 0.3 eV": 0.34, "0 to 1.5 eV": 0.44}, "shares_at_the_fermi_level_percent": {"Co 3d": 32, "Mn 3d": 20, "Rh 4d": 19, "Zn 3d": 1, "the rest": 29}, "states_at_the_fermi_level_per_eV_per_atom_of_its_element": {"Mn 3d": 0.29, "Co 3d": 0.47, "Rh 4d": 0.28, "Zn 3d": 0.013}}, "structure": {"cell": {"a": 5.914}, "sites": [["Mn", "4a", 0, 0, 0], ["Co", "4c", 0.25, 0.25, 0.25], ["Rh", "4d", 0.75, 0.75, 0.75], ["Zn", "4b", 0.5, 0.5, 0.5]], "relaxed_in": "r²SCAN", "starting_structure": "a calculated one from the Open Quantum Materials Database"}, "ground_state": {"method": "r²SCAN", "program": "our DFT code", "energy_above_hull_meV_per_atom": 91, "magnetic_order": "antiferromagnetic"}, "notes_on_the_results": {"notes": ["Within 1.5 eV of the Fermi level the density of states, per eV and atom and averaged over about 0.1 eV, is highest (1.77) at −1.20 eV. It stays above half of that from −2.78 to −0.43 eV, which reaches beyond those 1.5 eV. Within 1.5 eV of the Fermi level it is lowest (0.32) at +0.10 eV.", "The remaining notes are on the crystal's structure and ground state.", "In its magnetic order, a distortion strains the crystal by up to 1.3% and shifts atoms by up to 0.03 Å, which is averaged out in the structure that is given."]}, "run_times": {"this_property": ["Our DFT code, r²SCAN single point with density of states (8 atoms, 10×10×10 k-mesh, 19×19×19 k-mesh for the density of states, spin-polarised): 2.1 min on 16 vCPUs (Intel Xeon)."]}}